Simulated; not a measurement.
{"formula": "Ag2FeAlO4", "space_group": "P-3m1", "property": "electronic permittivity and Born charges", "method": {"name": "HSE06 perturbation theory, with the ions held, on the structure from r²SCAN+U (U = 2.5 eV on Fe), in its magnetic order and averaged over that order's domains", "program": "dft", "known_error": "In our tests of HSE06 on 15 magnetic insulators, beside four in which it gave no value or didn't finish, the electronic permittivity was typically 6% from the measured one, and no crystal's mean error was much over 10%, except in two compounds of Eu, whose values were 20 and 51% too high."}, "notes": ["The indices and the reflectance, at normal incidence, hold well below the gap and above the vibrations, and the polarisability is by Clausius and Mossotti's relation. A single permittivity is a mean over directions, and the single index and the reflectance follow from the mean electronic permittivity. The principal indices are listed lowest first, and the birefringence is their spread.", "Tensors have x along a and y in the plane of a and b, and a Born tensor is that of the atom at its site's listed position, with a row for each direction of the field. An element's sites are numbered in the structure's order.", "The structure's stability wasn't tested in HSE06.", "The remaining notes are on the crystal's structure and ground state.", "In our tests on oxides, the gap in r²SCAN with a U missed measured ones by 0.5 eV on average, and was about as often too wide as too narrow.", "r²SCAN+U can choose the wrong magnetic order, or give one to a crystal that really has none."], "caution": "Some of these results are doubtful; see the notes after them.", "structure": {"cell": {"a": 2.955, "c": 12.394}, "sites": [["Ag", "2d", "1/3", "2/3", 0.2543], ["Fe", "1a", 0, 0, 0], ["Al", "1b", 0, 0, 0.5], ["O", "2d", "1/3", "2/3", 0.0857], ["O", "2d", "1/3", "2/3", 0.4245]], "relaxed_in": "r²SCAN+U (U = 2.5 eV on Fe)", "starting_structure": "a calculated one from the Open Quantum Materials Database"}, "values": {"electronic_permittivity": 5.54, "refractive_index": 2.35, "principal_refractive_indices": [2.273, 2.392, 2.392], "birefringence": 0.119, "reflectance_below_the_gap": 0.163, "electronic_polarisability_Å3_per_formula_unit": 13.5, "electronic_permittivity_tensor": [[5.72, 0, 0], [0, 5.72, 0], [0, 0, 5.17]], "born_charges_e": [{"site": "Ag", "mean": 1.15, "tensor": [[0.78, 0, 0], [0, 0.78, 0], [0, 0, 1.88]]}, {"site": "Fe", "mean": 3.54, "tensor": [[4.13, 0, 0], [0, 4.13, 0], [0, 0, 2.34]]}, {"site": "Al", "mean": 3.26, "tensor": [[3.2, 0, 0], [0, 3.2, 0], [0, 0, 3.37]]}, {"site": "O1", "mean": -2.32, "tensor": [[-2.45, 0, 0], [0, -2.45, 0], [0, 0, -2.06]]}, {"site": "O2", "mean": -2.23, "tensor": [[-2.0, 0, 0], [0, -2.0, 0], [0, 0, -2.68]]}]}, "ground_state": {"method": "r²SCAN+U", "program": "dft", "energy_above_hull_meV_per_atom": 18, "magnetic_order": "antiferromagnetic"}, "notes_on_the_results": {"notes": ["Those differ slightly, which adds to the error of any difference between the runs, and can by itself fail a check.", "The field's first k-mesh was too coarse, so HSE06's response is from a finer one."]}, "run_times": {"this_property": ["HSE06 single point (32 atoms, 18 k-points, spin-polarised): 70 s on 16 vCPUs (Intel Xeon).", "HSE06 DFPT permittivity and Born charges with their ground state, with its SCF unconverged (32 atoms, 18 k-points, spin-polarised): 86 s on 32 vCPUs (AMD EPYC).", "HSE06 DFPT permittivity and Born charges with their ground state (32 atoms, 18 k-points, spin-polarised): 29 min on 32 vCPUs (AMD EPYC).", "PBEsol+U single point (32 atoms, 24 k-points, spin-polarised): 19 s on 4 vCPUs (AMD EPYC).", "PBEsol+U single point (32 atoms, 108 k-points, spin-polarised): 18 s on 16 vCPUs (AMD EPYC).", "PBEsol+U single point with band energies, 3 runs (32 atoms, 108 k-points, spin-polarised): from 21 s (bands at 17 k-points) to 55 s (bands at 69 k-points) on 16 vCPUs, summing to 98 s.", "HSE06 DFPT permittivity and Born charges with their ground state (32 atoms, 70 k-points, further k-points of its own for the field's response, spin-polarised): 24 min on 32 vCPUs (AMD EPYC).", "Together these used 30 vCPU-hours."]}}